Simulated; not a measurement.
{"formula": "AgAu6Sb", "space_group": "Fmmm", "property": "orbital make-up of the electronic states", "method": {"name": "r²SCAN, with Löwdin's projections of the states", "program": "our DFT code", "known_error": "In our tests on 61 crystals, our DFT code and VASP agreed within 0.05 eV on a centre and 1 point on a share nine times in ten, but another choice of orbitals often changes a share by 10 to 60% of itself, and typically moves a centre by 0.1 eV, or by 0.3 for an early metal's d and 0.7 for a metal's p."}, "notes": ["Our DFT code projects the states on free atoms' orbitals, made orthogonal by Löwdin's method, and our own script averages over energy, so counts and shares are approximate.", "A shell's centre is the mean energy of the middle 80% of its filled states, over all its element's atoms, and its marks are the means around their 10% and 90% points. Its count includes its share of the bonds, so a formally empty shell has one too.", "Energies are from the Fermi level, and states are counted down to −12 eV, or −17 for Sb 5s and Sb 5p. A shell may have gaps between its marks, so its centre is a mean and needn't be a level. Weight in a distant band can pull a mark far out, and the centre too.", "Densities of states are of both spins, and are converged to about 5%, except beside narrow peaks and in dips. Those at the Fermi level are averaged over about 0.1 eV, so beside a steep edge they take in its tail.", "These states are calculated without spin–orbit coupling, which would split Au 5d and Sb 5p."], "caution": "Some of these results are doubtful; see the notes after them.", "structure": {"cell": {"a": 5.983, "b": 8.09, "c": 12.188}, "sites": [["Ag", "4a", 0, 0, 0], ["Au", "8i", 0, 0, 0.244], ["Au", "16j", 0.25, 0.25, 0.1278], ["Sb", "4b", 0, 0, 0.5]], "relaxed_in": "r²SCAN", "starting_structure": "a calculated one from the Alexandria database"}, "values": {"filled_shells": {"Ag 4d": {"electrons_per_atom": 9.9, "centre_eV": -4.8, "lower_mark_eV": -6.3, "upper_mark_eV": -3.2}, "Au 5d": {"electrons_per_atom": 9.8, "centre_eV": -4.42, "lower_mark_eV": -6.3, "upper_mark_eV": -2.6}, "Sb 5s": {"electrons_per_atom": 1.9, "centre_eV": -9.44, "lower_mark_eV": -11.4, "upper_mark_eV": -2.0}, "Sb 5p": {"electrons_per_atom": 3.5, "centre_eV": -4.34, "lower_mark_eV": -7.3, "upper_mark_eV": -0.7}}, "states_at_the_fermi_level_per_eV_per_atom": 0.27, "mean_states_per_eV_per_atom_in_ranges_from_the_fermi_level": {"−1.5 to 0 eV": 0.32, "−0.3 to 0 eV": 0.25, "0 to 0.3 eV": 0.27, "0 to 1.5 eV": 0.3}, "shares_at_the_fermi_level_percent": {"Au 5d": 22, "Sb 5p": 20, "Ag 4d": 2, "Sb 5s": 2, "the rest": 54}, "states_at_the_fermi_level_per_eV_per_atom_of_its_element": {"Ag 4d": 0.05, "Au 5d": 0.078, "Sb 5s": 0.046, "Sb 5p": 0.42}}, "ground_state": {"method": "r²SCAN", "program": "our DFT code", "energy_above_hull_meV_per_atom": 71, "magnetic_order": "none"}, "notes_on_the_results": {"notes": ["Within 1.5 eV of the Fermi level the density of states, per eV and atom and averaged over about 0.1 eV, is highest (0.41) at the lower end of that range. Within 1.5 eV of the Fermi level it is lowest (0.23) at −0.30 eV.", "The rest of the states lies in shells that aren't named, such as most elements' outer s, or in no orbital, as between the atoms. At the Fermi level it is so large that the named shells are a poor description. Most metals' empty p shells aren't projected on, so their neighbours' counts and shares take in part of that weight."]}, "run_times": {"this_property": ["Our DFT code, r²SCAN single point with density of states (8 atoms, 8×8×8 k-mesh, 15×15×15 k-mesh for the density of states): 33 s on 16 vCPUs (AMD EPYC)."]}}